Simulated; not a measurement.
{"formula": "C13H9IN2O2", "space_group": "P-1", "property": "spin–orbit splittings at the band edges", "method": {"name": "r²SCAN with spin–orbit coupling", "program": "dft", "known_error": "In our tests on 11 semiconductors with no atom heavier than tellurium, r²SCAN's split-off energies were typically 5% under the measured ones (in Carrier and Wei, arXiv:cond-mat/0403409), while its gaps are usually too narrow, and its spin splittings have had only one test against measurement (Sakano et al., arXiv:1205.3005)."}, "notes": ["The bands, and so the gap, were made self-consistent with spin–orbit coupling, with no atom moved.", "The crystal has an inversion, which with time reversal keeps every level twofold, so no band's spins are split.", "Coordinates of k are in the reciprocal axes of the conventional cell.", "The remaining notes are on the crystal's structure and ground state.", "In a crystal of molecules, the gap in r²SCAN+rVV10 was typically 35 to 45% narrower than by G₀W₀ in our tests."], "structure": {"cell": {"a": 7.683, "b": 8.323, "c": 11.224, "alpha": 82.14, "beta": 70.78, "gamma": 61.46}, "sites": [["C", "2i", 0.0533, 0.3838, 0.2872], ["C", "2i", 0.0806, 0.2396, 0.5249], ["C", "2i", 0.0901, 0.7241, 0.5143], ["C", "2i", 0.1004, 0.1612, 0.6464], ["C", "2i", 0.1037, 0.653, 0.632], ["C", "2i", 0.2235, 0.3502, 0.3242], ["C", "2i", 0.2367, 0.2785, 0.4414], ["C", "2i", 0.241, 0.0728, 0.81], ["C", "2i", 0.2491, 0.9005, 0.83], ["C", "2i", 0.2513, 0.1572, 0.9057], ["C", "2i", 0.2642, 0.0724, 0.0201], ["C", "2i", 0.2654, 0.8184, 0.9447], ["C", "2i", 0.2734, 0.9005, 0.0409], ["H", "2i", -0.0037, 0.1018, 0.6958], ["H", "2i", 0.0404, 0.442, 0.1963], ["H", "2i", 0.2387, 0.6206, 0.6599], ["H", "2i", 0.2459, 0.8305, 0.7569], ["H", "2i", 0.2482, 0.2899, 0.8894], ["H", "2i", 0.2718, 0.139, 0.0934], ["H", "2i", 0.2914, 0.8292, 0.1276], ["H", "2i", 0.3434, 0.3827, 0.2621], ["H", "2i", 0.3683, 0.2504, 0.4719], ["O", "2i", 0.2711, 0.5723, 0.0696], ["O", "2i", 0.2806, 0.5617, 0.8758], ["N", "2i", 0.2283, 0.1618, 0.6961], ["N", "2i", 0.2735, 0.6383, 0.9647], ["I", "2i", 0.3465, 0.761, 0.3976]], "relaxed_in": "r²SCAN+rVV10", "starting_structure": "a measured one from the Crystallography Open Database"}, "values": {"r²SCAN_gap_without_the_coupling_eV": 2.0, "r²SCAN_gap_with_the_coupling_eV": 1.95, "valence_top_at": "near k = (0.46, 0.04, 0.08)", "conduction_bottom_at": "near k = (0.58, 0.17, 0.33)", "valence_spin_splitting_meV": 0, "valence_spin_splitting_coefficient_α_eV_Å": 0, "conduction_spin_splitting_meV": 0, "conduction_spin_splitting_coefficient_α_eV_Å": 0}, "ground_state": {"method": "r²SCAN+rVV10", "program": "dft", "energy_above_hull_meV_per_atom": 405, "magnetic_order": "none"}, "notes_on_the_results": {"notes": ["Without the coupling, neither edge is a threefold level that lies clear of the other bands, so no split-off energy is given."]}, "run_times": {"this_property": ["r²SCAN single point, 2 runs (54 atoms): 11 s (18 k-points) and 26 s (75 k-points) on 16 vCPUs (Intel Xeon).", "r²SCAN single point with band energies, 2 runs (54 atoms, 18 k-points): 36 s (bands at 53 k-points) and 42 s (bands at 93 k-points) on 16 vCPUs (Intel Xeon).", "r²SCAN+SOC single point with band energies (54 atoms, 18 k-points, with a search for the band edges over many further k-points): 34 s on 16 vCPUs (Intel Xeon).", "Together these used 40 vCPU-minutes."]}}